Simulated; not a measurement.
{"property": "XPS core-level shifts at a defect", "host": "monoclinic ZrO₂", "formula": "ZrO2", "space_group": "P2_1/c", "defect": "an interstitial H", "symbol": "H_i(-1)", "charge": -1, "series": ["Core-level shifts of the host's atoms around an interstitial guest in monoclinic ZrO₂"], "method": "Every value is calculated by DFT, and not measured, in the plane-wave PAW program VASP 6.6.1. The cell has 144 sites, on a lattice from r²SCAN in our DFT code, with one mean-value k-point, a cutoff of 410 eV and the PAW files H, O and Zr_sv. The start is the lowest state of this charge in an earlier search of many sites, shapes and spins, in r²SCAN and HSE06. Its relaxation is in the meta-GGA r²SCAN, as a closed shell. That state's bonds, charges and core levels are used to choose at most three atoms, within 5.5 Å of the defect. On that structure, r²SCAN, the screened hybrid HSE06 and the GGA PBEsol give each one's binding energy as the difference of two total energies (ΔSCF), without and with a whole core hole. Its electron leaves the cell, the valence electrons relax, and the atoms and the other core electrons are held. The hole has no spin, and there is no spin–orbit coupling. Such an energy holds a constant of the PAW file, so only its shift is given, from a reference in the same supercell. Our own code aligns each cell with the perfect one by its far atoms' core levels, and takes out the potential of a charged defect's images, as Kumagai and Oba's point charges (Phys. Rev. B 89, 195205) in the crystal's calculated static permittivity. Bader charges are from critic2, with the smooth valence density summed in the whole density's basins, so they can differ from all-electron ones. The warm-ups start from neutral atoms' density, which in a charged cell draws a harmless warning from VASP's mixer (BRMIX).", "definitions": "A positive shift is to a higher binding energy. It's that between two peaks of one sample, with one Fermi level, in the limit of few defects. A defect that moves the Fermi level also moves all the peaks together, which isn't counted. A charged defect's own potential is counted, with no screening by free carriers or by a nearby defect of the other sign. The initial-state part is from the Kohn–Sham core level in the ground state, and the screening part is the rest, which is negative where the electrons screen the hole better than at the reference. The final state is the one that an SCF with a closed shell reached, and there are no satellites, widths or intensities. Few atoms lie beside a dilute defect, so a shift doesn't show that its peak could be seen. A small v is a vacancy.", "lab_check": "This method missed its lab check, whose mark was a mean miss of 25%. On 36 shifts of a host's atom with one or two known bonds changed, r²SCAN's mean miss was 0.63 eV, or 56% of the measured shifts' mean size (59% in HSE06 and 52% in PBEsol). Of the 34 that were measured at 0.3 eV or more, it gave 33 the right sign and 1 almost no shift, but it gave the smaller shift of Si–H in silicon the wrong sign. All are lines of O, C, Si, Ge or As, so no metal's line was checked, and none was measured at a lone defect in a bulk crystal. They are of the same bond at a surface, at an interface or in a film, where its strain, screening and charge differ. Our shift was too large in 13 of the 14 where our defect was charged (mostly O–H), and too small in 15 of the 22 where it was neutral. On 6 shifts between two forms of a guest, mostly in heavily doped or implanted samples, r²SCAN's mean miss was 2.55 eV (89%), with every sign right. Most of that miss is from two shifts in SiO₂ between forms of opposite charge, which it made about 2.5 times too large.", "known_error": "In our tests in r²SCAN, a cell about twice as large moved 35 shifts at 16 charged defects by a mean 0.02 eV (1.5% of their mean size) and at most 0.08, and 12 shifts at 6 neutral ones by a mean 0.04 eV (6%) and at most 0.15, at a deep defect in silicon. A cutoff of 600 eV with harder PAW files for the light elements moved 20 shifts by a mean 0.01 eV (0.7%). Like atoms' core levels in the perfect cells differ by up to 0.04 eV, and mostly by under 0.01, so a shift of under 0.1 eV means little. Searching 61 defects again, with three times the random moves, found a lower state at 7 of their 183 stable charges (4%).", "notes": ["H has no core level."], "lines": [{"line": "Zr 3d", "atom": "Zr2", "which": "the Zr whose bonds the defect changes most, or one of several such, which is on or near a site of its own, 2.0 Å from the nearest part of the defect", "neighbours_in_r²SCAN": "1 H at 2.00 Å and 7 O at 2.07 to 2.36 Å", "Bader_charge_in_r²SCAN_e": 2.58, "against": "the line of Zr in the perfect crystal", "shift_eV": {"r²SCAN": -0.52, "HSE06": -0.58, "PBEsol": -0.51}, "agreement_between_methods": "The three methods agree on the sign. They span 0.07 eV, or 13% of their mean size.", "parts_in_r²SCAN_eV": {"initial_state": -0.35, "screening": -0.17}, "alignment_and_images_included_in_r²SCAN_eV": -0.13, "reference_sites_in_r²SCAN": [{"neighbours": "7 O at 2.05 to 2.27 Å", "Bader_charge_e": 2.66}]}, {"line": "O 1s", "atom": "O4", "which": "of the O at and around the defect, the one with the largest initial-state shift, which is on or near a site of its own, 2.2 Å from the nearest part of the defect", "neighbours_in_r²SCAN": "4 Zr at 2.10 to 2.32 Å", "Bader_charge_in_r²SCAN_e": -1.34, "against": "the line of O on the same kind of site in the perfect crystal", "shift_eV": {"r²SCAN": -0.5, "HSE06": -0.53, "PBEsol": -0.47}, "shift_from_the_mean_line_of_all_its_sites_eV": {"r²SCAN": -0.28, "HSE06": -0.28, "PBEsol": -0.24}, "agreement_between_methods": "The three methods agree on the sign. They span 0.06 eV, or 12% of their mean size.", "parts_in_r²SCAN_eV": {"initial_state": -0.45, "screening": -0.05}, "alignment_and_images_included_in_r²SCAN_eV": -0.13, "reference_sites_in_r²SCAN": [{"is_this_atom's": true, "share": 0.5, "neighbours": "4 Zr at 2.15 to 2.27 Å", "Bader_charge_e": -1.36, "shift_from_the_mean_eV": 0.22}, {"share": 0.5, "neighbours": "3 Zr at 2.05 to 2.16 Å", "Bader_charge_e": -1.3, "shift_from_the_mean_eV": -0.22}]}], "structure_in_r²SCAN": {"shape": "One H lies between the sites, with 2 Zr at 2.00 to 2.03 Å and 4 O at 2.16 to 2.27 Å.", "largest_force_eV_per_Å": 0.03, "triplet_above_the_closed_shell_at_this_structure_and_k_point_eV": 3.57, "nearest_and_most_shifted_atoms": {"columns": "atom, x, y and z (Å from the defect's middle), Bader charge (e), and initial-state shift (eV; O 1s and Zr 3d) from its own site in the perfect crystal, or for one of the defect's own atoms from its reference", "rows": ["H1 0.000 0.000 0.000 -0.49 –", "Zr2 0.007 1.946 -0.470 +2.58 -0.35", "Zr3 -0.447 -0.095 1.982 +2.59 -0.31", "O4 -1.823 1.041 0.496 -1.34 -0.45", "O5 1.396 0.774 -1.466 -1.28 -0.32", "O6 -1.195 -1.676 0.710 -1.34 -0.21", "O7 0.679 1.566 1.493 -1.29 -0.08", "Zr8 -2.203 -0.518 -0.920 +2.65 -0.16", "O9 -1.129 0.986 -2.167 -1.36 -0.07", "O10 -0.654 -1.658 -1.945 -1.36 -0.18", "O11 1.699 -2.012 -0.257 -1.30 -0.13", "O12 1.279 -1.184 2.344 -1.31 -0.13", "Zr13 2.907 -0.523 -0.998 +2.65 -0.17", "Zr14 -0.022 -3.145 -0.540 +2.66 -0.13", "Zr15 0.443 -0.079 -3.189 +2.66 -0.12", "O16 1.699 3.193 -0.211 -1.29 -0.24", "O17 -1.129 3.656 0.693 -1.35 -0.27", "O18 -3.474 -2.022 -0.233 -1.30 -0.27", "Zr19 -2.694 2.529 1.696 +2.66 -0.39", "Zr20 -2.720 -2.720 1.689 +2.65 -0.29"]}, "primitive_cell_Å": ["5.1534 0.0000 -0.0098", "0.0000 5.2249 0.0000", "-0.8617 0.0000 5.2606"], "supercell_matrix": [[-1, -2, -1], [1, -2, 1], [-2, 1, 1]], "nearest_image_Å": 12.5}, "run_times": ["r²SCAN relaxation in VASP, with core levels and a triplet's single point (145 atoms): 1,193 s on 16 vCPUs (AMD EPYC).", "r²SCAN relaxation of the perfect cell in VASP, with core levels and Bader charges (144 atoms): 405 s on 16 vCPUs (AMD EPYC).", "r²SCAN single point in VASP, and its Bader charges in critic2, 2 runs (144 to 145 atoms): 189 to 312 s each on 16 vCPUs (AMD EPYC).", "r²SCAN single points without a core hole and with each, in VASP, from a semilocal warm-up, 3 runs (144 to 145 atoms): 480 to 598 s each on 16 vCPUs (AMD EPYC, Intel Xeon).", "HSE06 single point without a core hole, in VASP, from a semilocal warm-up, 2 runs (144 to 145 atoms): 1,015 to 1,351 s each on 16 vCPUs (AMD EPYC).", "HSE06 single point with a core hole, in VASP, from a semilocal warm-up, 5 runs (144 to 145 atoms): 979 to 1,455 s each on 16 vCPUs (AMD EPYC).", "PBEsol single points without a core hole and with each, in VASP, from a semilocal warm-up, 3 runs (144 to 145 atoms): 239 to 530 s each on 16 vCPUs (AMD EPYC).", "PBEsol single point without a core hole, in VASP, from a semilocal warm-up (144 atoms): 140 s on 16 vCPUs (AMD EPYC)."]}